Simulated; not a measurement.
{"step": "Mo(CO)2(NO)* → Mo(CO)(NO)* + CO*", "face": "Mo(321)", "about": "Part of a network of reactions for the thermal atomic layer deposition of Mo on itself. The slab was cut from the crystal at rev-vdW-DF2's lattice (a = 3.149 Å), and is 8.2 Å thick, with its lowest 45% of atoms held. It has narrow (110) terraces, between close-packed steps. In rev-vdW-DF2's tests of this slab with Cl, CO and an adatom, a finer k-mesh than the energies' moved an energy of adsorption by up to 0.02 eV (0.9%), a wider cell (where the site was the same) by 0.010 eV (0.5%), and more held layers by 0.007 eV (0.4%), where the percentages are of those energies' mean size.", "method": "Plane-wave PAW DFT in our DFT code. rev-vdW-DF2 made the structures and vibrations, from starts that learned potentials proposed, and r²SCAN+rVV10, optB88-vdW and RPBE are single points on those structures. optB88-vdW is close kin to rev-vdW-DF2, so their agreement shows little, and RPBE has no dispersion, so it binds large fragments too weakly. A star marks what is adsorbed. Each fragment is alone in its cell on a clean face, where a film that grows is crowded and rough. Energies are electronic, with no zero-point energy unless they say so. The slab is Mo66, with its lowest 30 atoms held, in a cell of 1.11 nm² by 22.5 Å, with a dipole correction. Its k-mesh is 2×2 shifted for structures and 3×3 for energies, which are extrapolated from a Gaussian smearing of 0.2 eV. Each energy had a search for lower electronic states. rev-vdW-DF2's also tested for a magnet, and the other methods have spin only where it found one. Wavenumbers are with the slab held still, so by the reduced mass the stretch of a bond to one of its atoms is too low, by up to about half where that atom is much the lighter. Reactants and products are each at their lowest found, and apart, from runs that aren't among those timed here. Atoms count as bonded within 1.22 times the sum of their covalent radii plus 0.1 Å, and hollows of different stacking aren't told apart.", "search": "The learned potential PET-MAD began 18 scans and 40 guesses with the bonds half made, and refined the lowest, which it also tried at 24 other places. Another learned potential climbed from 32 copies of the lowest tops. DFT tried 3 of the lowest paths, and a lower one may exist. Moves between sites and conformers are taken to be faster than the step. One calculator jumped between all these structures, which is the likely cause of any warning on its trajectory's energy.", "known_errors": ["Against 15 barriers of small molecules on Ru, Rh, Ir and NiAl, derived from measurements (three are those of functionals that match molecular beams, one of them RPBE), the mean absolute error was 0.41 eV (46% of the mean size) in rev-vdW-DF2, 0.50 (55%) in r²SCAN+rVV10, 0.35 (39%) in optB88-vdW and 0.16 (18%) in RPBE. On average rev-vdW-DF2 put the 7 from the gas 0.56 eV (77%) too low, the 5 splittings on the surface 0.29 eV (31%) too low and the 3 recombinations 0.28 eV (22%) too high. In rev-vdW-DF2, 29 differences between them of over 0.2 eV (0.87 on average) were 58% off, and 86% had the right sign. So rev-vdW-DF2 missed our pass mark (0.2 eV and 25%, with differences under 50% off and 85% right in sign). RPBE met it. Trends between faces are barely tested. No measured case had a halogen, a precursor or a large ligand, or was on Mo or a silicide.", "In all 26 whole reactions that were checked against tabulated enthalpies (of metal halides, carbonyls and RuO₄), all four methods put the way from the gaseous precursor to the film too far uphill, by a mean 1.6 to 1.9 eV a molecule (47% to 57% of the mean size). Their spread doesn't show this error, and how it's shared among the steps is unknown.", "A random 162 steps were searched again on PET-MAD alone, about three times as hard and from another seed. In rev-vdW-DF2 its top was over 0.1 eV lower (about 14% of a typical barrier) in 24, and that much higher in 11. Only 10 of the lower ones were converged saddles that lead to the products, and those were at most 0.5 eV lower.", "As a test of the program alone, VASP made r²SCAN+rVV10 single points on the same structures for 1099 steps of smaller fragments without spin. Its barriers differed from our DFT code's by a mean 0.004 eV (0.6% of their mean size), and by at most 0.03."], "outcome": "The top is a saddle that was converged on DFT's forces, with a negative curvature along its mode. DFT relaxations from its two sides gave the structures before and after it. Those could stop at 0.05 eV/Å, so either may be a shelf and no true minimum.", "top_above_the_reactants_eV": {"rev-vdW-DF2": 0.54, "r²SCAN+rVV10": 0.55, "optB88-vdW": 0.54, "RPBE": 0.53, "range": "0.02 eV, 4% of their mean size (0.01 eV without RPBE)"}, "reaction_energy_eV": {"rev-vdW-DF2": -0.04, "r²SCAN+rVV10": 0.01, "optB88-vdW": -0.12, "RPBE": -0.4, "range": "0.41 eV, 288% of their mean size (0.13 eV without RPBE)", "signs": "too near zero to tell"}, "rates": {"about": "By transition-state theory, at kT/h over the highest in free energy of the top and the two sides, with no tunnelling, diffusion or count of equivalent paths. Where two fragments meet, a constant is per site, and is to be multiplied by both coverages. The adsorbate's atoms vibrate harmonically on a rigid slab, with imaginary modes and those under 50 cm⁻¹ raised to that, which understates the entropy of what is loosely bound.", "°C": [200, 300, 400], "forward": {"rev-vdW-DF2_zero_point_change_to_the_top_eV": -0.01, "rev-vdW-DF2_prefactor_over_the_top_at_300_°C_per_s": "7.9e+12", "log10_rate_constant_per_s": {"rev-vdW-DF2": [7.1, 8.2, 8.9], "r²SCAN+rVV10": [7.0, 8.1, 8.8], "optB88-vdW": [7.2, 8.2, 9.0], "RPBE": [7.3, 8.3, 9.0], "range": [0.3, 0.2, 0.2], "range_without_RPBE": [0.2, 0.1, 0.2]}}, "backward": {"rev-vdW-DF2_zero_point_change_to_the_top_eV": -0.02, "rev-vdW-DF2_prefactor_over_the_top_at_300_°C_per_s": "1.7e+12", "log10_rate_constant_per_s": {"rev-vdW-DF2": [6.1, 7.2, 8.0], "r²SCAN+rVV10": [6.6, 7.6, 8.3], "optB88-vdW": [5.4, 6.6, 7.4], "RPBE": [2.5, 4.2, 5.4], "range": [4.1, 3.4, 2.9], "range_without_RPBE": [1.2, 1.0, 0.9]}}}, "in_rev-vdW-DF2": {"apart": {"Mo(CO)2(NO)*": "Mo to 6 Mo; C to 3 Mo; O to 2 Mo (×3); C to 4 Mo; N to 2 Mo", "Mo(CO)(NO)*": "Mo to 6 Mo; C to 3 Mo; O to 2 Mo; N to 2 Mo; O to 1 Mo", "CO*": "C to 4 Mo; O to 1 Mo"}, "along_the_path": {"before": {"eV_against_the_top_on_the_structures_mesh": -0.57, "parting_Mo1–C2_Å": 2.11, "bonded": "Mo to 6 Mo; C to 3 Mo; O to 2 Mo (×3); C to 4 Mo; N to 2 Mo"}, "top": {"eV_against_the_top_on_the_structures_mesh": 0.0, "parting_Mo1–C2_Å": 3.02, "bonded": "Mo to 6 Mo; C to 3 Mo; O to 2 Mo (×2); C to 4 Mo; O to 3 Mo; N to 3 Mo"}, "after": {"eV_against_the_top_on_the_structures_mesh": -0.08, "parting_Mo1–C2_Å": 3.44, "bonded": "Mo to 6 Mo; C to 3 Mo; O to 2 Mo (×2); C to 4 Mo; O to 3 Mo; N to 3 Mo"}}, "at_the_top": {"bonds_to_the_slab_Å": {"Mo1–Mo(s)": [2.54, 2.62, 2.8, 2.9, 2.93, 3.12], "C2–Mo(s)": [1.98, 2.24, 2.37], "O3–Mo(s)": [2.25, 2.31], "C4–Mo(s)": [2.18, 2.3, 2.32, 2.35], "O5–Mo(s)": [2.17, 2.25, 2.55], "N6–Mo(s)": [2.13, 2.14, 2.65], "O7–Mo(s)": [2.08, 2.21]}, "own_bonds_Å": {"C2–O3": 1.3, "Mo1–C4": 2.12, "C4–O5": 1.41, "Mo1–N6": 2.04, "N6–O7": 1.44}, "bader_charge_e": -3.45, "bader_charges_e": {"Mo1": 0.62, "C2": -0.03, "O3": -1.11, "C4": -0.44, "O5": -1.06, "N6": -0.72, "O7": -0.7}, "work_function_eV": {"clean": 4.45, "with_it": 4.67}, "d_band_centre_of_the_bonded_atoms_when_clean_eV": -0.18, "largest_move_of_a_slab_atom_Å": 0.25, "wavenumbers_cm-1": "76 129 151 176 187 203 209 242 246 322 356 376 393 427 442 456 466 491 729 848 1264", "structure_Å": "Mo1 0.00 0.00 0.80; C2 1.06 2.81 0.99; O3 1.75 3.58 1.78; C4 -1.66 1.23 0.31; O5 -2.92 1.25 0.95; N6 0.78 -1.88 0.83; O7 0.42 -3.09 1.54; Mo(s) -0.96 0.07 -1.55; Mo(s) 1.11 -1.74 -1.29; Mo(s) -0.16 2.57 -0.54; Mo(s) 2.04 0.77 -0.65; Mo(s) -2.95 -0.72 0.05; Mo(s) -1.14 -2.47 0.11; Mo(s) 3.10 3.02 0.06; Mo(s) 1.03 5.02 0.14; Mo(s) -2.91 2.02 -1.48; Mo(s) -4.97 1.31 0.03; Mo(s) 1.12 -4.40 0.09"}}, "doubts": ["Some of these results are doubtful; see the notes after them."], "notes_on_the_results": {"doubts": ["On a rigid slab the saddle has no imaginary mode, so its lowest one is left out of the rates."]}, "run_times": ["a search for a fragment's poses with the learned potential PET-MAD (73 atoms): 782 s on 16 vCPUs (AMD EPYC).", "a search for a step's saddles with the learned potential PET-MAD (73 atoms): 906 s on 16 vCPUs (AMD EPYC).", "rev-vdW-DF2 search for a saddle and its ends in our DFT code, with the learned potential PET-MAD choosing the steps (73 atoms): 2,725 s on 16 vCPUs (Intel Xeon).", "rev-vdW-DF2 relaxation of a slab in our DFT code (66 atoms): 29 s on 16 vCPUs (AMD EPYC).", "rev-vdW-DF2 single point on a slab in our DFT code, with a search for lower electronic states, 3 runs (66 to 73 atoms): 15 to 463 s each on 16 vCPUs (AMD EPYC, Intel Xeon).", "r²SCAN+rVV10 single point on a slab in our DFT code, with a search for lower electronic states, 2 runs (66 to 73 atoms): 109 to 197 s each on 16 vCPUs (AMD EPYC, Intel Xeon).", "optB88-vdW single point on a slab in our DFT code, with a search for lower electronic states, 2 runs (66 to 73 atoms): 31 to 108 s each on 16 vCPUs (AMD EPYC, Intel Xeon).", "RPBE single point on a slab in our DFT code, with a search for lower electronic states, 2 runs (66 to 73 atoms): 29 to 44 s each on 16 vCPUs (AMD EPYC).", "searches for saddles and their ends with a learned potential, and not DFT (73 atoms): 65 s on one shared H100.", "rev-vdW-DF2 force constants of an adsorbate by finite differences in our DFT code, 2 runs (73 atoms): 300 to 733 s each on 16 vCPUs (AMD EPYC, Intel Xeon)."]}